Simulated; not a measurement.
{"formula": "BaCuP", "space_group": "I4_1md", "property": "effective masses", "method": {"name": "r²SCAN without spin–orbit coupling or phonons, as the bare bands' conductivity masses, averaged over each edge's carriers at 300 K", "program": "The DFT code and BoltzTraP2 26.3.1"}, "notes": ["A carrier's mass is the harmonic mean over directions.", "The distance to the next band is the least at one k-point, among the states within 0.1 eV of the edge.", "Coordinates of k are in the reciprocal axes of the conventional cell."], "caution": "Some of these results are doubtful; see the notes after them.", "structure": {"cell": {"a": 4.376, "c": 14.52}, "sites": [["Ba", "4a", 0, 0, 0], ["Cu", "4a", 0, 0, 0.4153], ["P", "4a", 0, 0, 0.5816]], "relaxed_in": "r²SCAN", "starting_structure": "a calculated one from the Alexandria database"}, "values": {"electron_mass_mₑ": 0.2, "electron_masses_by_direction_mₑ": {"in the ab plane": 0.19, "along c": 0.22}, "electron_density_of_states_mass_mₑ": 0.18, "effective_density_of_conduction_states_at_300_K_per_cm3": 1.9e+18, "conduction_bottom_at": "Γ", "distance_to_the_next_conduction_band_eV": 1.1, "hole_mass_mₑ": 0.49, "hole_masses_by_direction_mₑ": {"in the ab plane": 2.9, "along c": 0.19}, "hole_density_of_states_mass_mₑ": 2.3, "effective_density_of_valence_states_at_300_K_per_cm3": 8.5e+19, "valence_top_at": "near k = (0.1, 0, 0)", "distance_to_the_next_valence_band_eV": 0.35}, "ground_state": {"method": "r²SCAN", "program": "dft", "energy_above_hull_meV_per_atom": 52, "magnetic_order": "none"}, "notes_on_the_results": {"notes": ["The gap of these bands, 0.38 eV, is well under HSE06's with spin–orbit coupling, 0.89, so a light band's mass is probably too light.", "The remaining notes are on the crystal's structure and ground state.", "The crystal lies 52 meV per atom above another structure of this formula, one from the Materials Project in space group P6_3/mmc.", "In r²SCAN, a gap as narrow as this crystal's is often half the real one, or less."], "on_the_method": {"known_error": "These bands' gap is far from HSE06's, which our tests don't cover, and a light band's mass can then be off by a factor of two or more."}}, "run_times": {"this_property": ["r²SCAN single point with band energies, 5 runs (6 atoms, 147 k-points): from 6 s (bands at 1 k-point) to 29 s (bands at 255 k-points) on 4 vCPUs (Intel Xeon), summing to 86 s.", "r²SCAN single point with band energies, 2 runs (6 atoms, 147 k-points, bands at 320 k-points): 10 to 15 s each on 16 vCPUs.", "BoltzTraP2, band interpolation and Boltzmann transport (6 atoms, 5 bands, 729 irreducible k-points): 20 s on 4 vCPUs (AMD EPYC).", "Together these used 14 vCPU-minutes."]}}